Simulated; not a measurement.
{"formula": "CrPS4", "space_group": "P-1", "property": "relaxed structure and formation energy", "method": {"name": "r²SCAN+rVV10", "program": "dft", "known_error": "On crystals of molecules or chains in our tests, it missed measured formation enthalpies by 0.07 eV per atom and volumes by 3% on average. Its competing phases and elements may have used any of our builds. Put on one zero, their energies agreed within 0.13 meV per atom in nine of ten, but about one magnetic run in fifty ended in another state."}, "notes": ["A learned potential took the relaxation's first steps, and DFT finished it. No distortion of lower symmetry was looked for, except any that an order of spins or orbitals brings, so the crystal may be unstable against one.", "The hull is built from a list of measured and predicted phases of these elements, in the same method. Most of those were relaxed by a learned potential and then loosely by DFT, which in a few left the potential's cell as it was.", "In our tests the cohesive energies of 22 transition metals missed by 0.4 eV per atom on average, and a compound carries its elements' errors in proportion.", "A label such as S1 counts that element's sites, in the structure's order.", "Its gap is called direct or indirect in the zone of the magnetic cell, which is twice as large as the crystal's primitive cell and folds its bands.", "Without a U, the gap in r²SCAN+rVV10 of a compound with moments on an open d shell can be several times too narrow.", "r²SCAN+rVV10 can choose the wrong magnetic order, or give one to a crystal that really has none."], "values": {"formation_energy_eV_per_atom": -0.576, "energy_above_hull_meV_per_atom": 48, "cohesive_energy_eV_per_atom": 3.84, "band_gap_eV": 1.45, "gap_is_direct": false, "least_direct_gap_eV": 1.72, "density_g_per_cm3": 2.68, "volume_Å3_per_atom": 21.78, "magnetic_order": "antiferromagnetic", "kind_of_order_is_decided_in_this_method": true, "net_moment_μB_per_formula_unit": 0.0, "dimensions_of_bonding": 1, "is_polar": false, "nearest_neighbours_Å": {"P–S": 2.0, "Cr–S": 2.42}, "neighbours": {"Cr": "6 S at 2.42 to 2.48 Å [CrS₆ octahedron, angles 81 to 112°]", "P": "4 S (2 at 2.00 and 2 at 2.09 Å)", "S1": "1 P at 2.00 Å and 1 Cr at 2.44 Å (P–S–Cr 87°)", "S2": "1 P at 2.09 Å and 2 Cr at 2.42 and 2.48 Å", "S3": "1 P at 2.00 Å and 1 Cr at 2.45 Å (P–S–Cr 86°)", "S4": "1 P at 2.09 Å and 2 Cr at 2.43 and 2.47 Å"}, "shortest_distances_of_other_pairs_Å": {"Cr–Cr": 3.65}, "lowest_mixture_of_other_formulas": [{"formula": "P4S10", "space_group": "P-1", "share_of_atoms": 0.583, "formation_energy_eV_per_atom": -0.209, "structure_is_from": "the Materials Project"}, {"formula": "Cr2S3", "space_group": "R-3", "share_of_atoms": 0.417, "formation_energy_eV_per_atom": -1.059, "structure_is_from": "the Materials Project"}], "energy_above_that_mixture_meV_per_atom": -13}, "measured": ["Measured on CrPS4 (C2): density 2.88 g/cm³ (directly measured density).", "Measured on CrPS4 (C2): optical gap 2.0 eV (few-layer flake, absorption edge from linear fit, differential reflectance).", "Measured on CrPS4 (C2): optical gap 2.0 eV (few-layer flake, direct-type Tauc plot, charge-transfer edge, differential reflectance Tauc plot).", "Measured on CrPS4 (C2): volume 20.16 Å³/atom (diffraction)."], "structure": {"cell": {"a": 5.846, "b": 6.639, "c": 6.848, "alpha": 85.11, "beta": 80.77, "gamma": 89.89}, "sites": [["Cr", "2i", 0.2273, 0.3811, 0.1218], ["P", "2i", 0.2915, 0.7191, 0.7781], ["S", "2i", 0.0601, 0.7358, 0.5916], ["S", "2i", 0.0755, 0.7237, 0.0529], ["S", "2i", 0.4375, 0.0917, 0.247], ["S", "2i", 0.4524, 0.4377, 0.7838]], "relaxed_in": "r²SCAN+rVV10", "before_relaxation": {"source": "a calculated one from the Alexandria database", "space_group": "P-1", "cell": {"a": 5.877, "b": 7.286, "c": 7.633, "alpha": 81.38, "beta": 79.74, "gamma": 88}, "sites": [["Cr", "2i", 0.2282, 0.3887, 0.1153], ["P", "2i", 0.2899, 0.7033, 0.79], ["S", "2i", 0.0611, 0.7196, 0.6207], ["S", "2i", 0.0678, 0.7036, 0.0381], ["S", "2i", 0.4436, 0.122, 0.239], ["S", "2i", 0.4608, 0.4451, 0.8084]]}}, "notes_on_the_results": {"notes": ["Through its 6 S, Cr shares edges with 2 Cr and 3 P. Through its 4 S, P shares edges with 3 Cr.", "The strongest bonds, judged by their lengths, form chains, and the shortest contact between those is S–S at 3.58 Å.", "The formation energy is relative to antiferromagnetic bcc Cr, black P (measured enthalpies usually start from red P or else from white P, which lies higher) and orthorhombic S₈.", "The crystal lies 48 meV per atom above another structure of this formula, in space group C2/m. That structure has a formation energy of −0.625 eV per atom and 20.3 Å³ per atom, and is listed with 12 atoms in its primitive cell. On its own mesh of k-points, that structure's gap is 1.3 eV in r²SCAN+rVV10 (a full calculation may find another magnetic order, and a gap that differs by about 1 eV)."]}, "run_times": {"relaxation_and_ground_state": ["The learned potential PET-OMat, first guess at the structure, which DFT may not use (12 atoms): 14 s on 4 vCPUs (AMD EPYC).", "r²SCAN+rVV10 single point, 29 runs (spin-polarised): from 5 s (12 atoms, 48 k-points, light settings) to 17 s (24 atoms, 75 k-points, light settings) on 16 vCPUs (AMD EPYC), summing to 4.1 min.", "r²SCAN+rVV10 single point (12 atoms, 36 k-points, light settings): 8 s on 4 vCPUs (AMD EPYC).", "r²SCAN+rVV10 relaxation, 4 runs (spin-polarised): from 11 s (12 atoms, 36 k-points, 5 steps) to 19 s (24 atoms, 80 k-points, 2 steps) on 16 vCPUs (AMD EPYC), summing to 60 s.", "r²SCAN+rVV10 single point with band energies, 3 runs (24 atoms, 80 k-points, spin-polarised): from 25 s (bands at 30 k-points) to 32 s (bands at 45 k-points) on 16 vCPUs (AMD EPYC), summing to 84 s.", "Together these used 1.8 vCPU-hours."]}}